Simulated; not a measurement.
{"formula": "Ac2SnI2", "space_group": "R-3m", "property": "electric field gradients and quadrupole couplings", "method": {"name": "r²SCAN+rVV10", "program": "dft", "known_error": "In our tests on 74 crystals, 83 quadrupole couplings of various elements lay typically 10% from the measured ones, and within 25% four times in five, though small ones can be far off."}, "notes": ["The gradients are for atoms at rest. Vzz is the tensor's principal value of largest size. A coupling is the size of eQVzz/h, for the isotope's tabulated quadrupole moment Q (Stone, IAEA, INDC(NDS)-0833, 2021).", "Spin–orbit coupling is left out, which can move the gradients at and beside Sn and I. In our tests it moved some heavy elements' by next to nothing, and Bi's in Bi₂Se₃ by over half.", "We haven't compared a gradient at Ac with measurement, so the known error doesn't cover it.", "The remaining notes are on the crystal's structure and ground state.", "With spin–orbit coupling a gap in r²SCAN+rVV10 is usually too narrow, so it needn't be nearer the real one than the gap without."], "caution": "The crystal's structure or ground state is in some doubt; see the notes after the results.", "structure": {"cell": {"a": 4.814, "c": 32.911}, "sites": [["Ac", "6c", 0, 0, 0.3891], ["Sn", "3a", 0, 0, 0], ["I", "6c", 0, 0, 0.2162]], "relaxed_in": "r²SCAN+rVV10", "starting_structure": "a calculated one from the Open Quantum Materials Database"}, "values": {"sites": {"Ac": {"Vzz_1e21_V_per_m2": 4.27, "asymmetry": 0.0}, "Sn": {"Vzz_1e21_V_per_m2": 0.45, "asymmetry": 0.0}, "I": {"Vzz_1e21_V_per_m2": -3.32, "asymmetry": 0.0, "Vzz_axis": "along c", "isotope": "127I", "quadrupole_coupling_size_MHz": 55.2, "highest_NQR_line_MHz": 16.6}}}, "ground_state": {"method": "r²SCAN+rVV10", "program": "dft", "energy_above_hull_meV_per_atom": 0, "magnetic_order": "none"}, "notes_on_the_results": {"notes": ["By Löwdin's projections, I's p orbital along the axis of Vzz holds 1.76 electrons, and the two across it 1.74 each on average. These counts move charge from anions to cations, so they compare only between sites with like neighbours, and to about 0.03 electron. In our tests an imbalance of under 0.2 electron followed the gradient poorly.", "The remaining notes are on the crystal's structure and ground state.", "At its size, the gap in r²SCAN+rVV10 is typically 20 to 40% too narrow, by our tests, and can be under half the real one."]}, "run_times": {"this_property": ["r²SCAN+rVV10 single point with electric field gradients (5 atoms, 242 k-points): 45 s on 4 vCPUs (Intel Xeon).", "r²SCAN+rVV10 single point (5 atoms, 242 k-points): 43 s on 4 vCPUs (Intel Xeon).", "Together these used 5.9 vCPU-minutes."]}}